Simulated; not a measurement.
{"formula": "La3Mg2Sb3O14", "space_group": "R-3m", "property": "lattice thermal conductivity", "of": {"temperature_K": 300}, "method": {"name": "harmonic phonons by finite displacements in r²SCAN", "program": "Our DFT code for the forces and phonopy 4.13 for the interpolation, with our own scripts for the force constants and sums", "known_error": "In our tests of r²SCAN, 11 of 136 crystals with a measured structure had an imaginary mode, and in 7 crystals whose lowest mode was at 20i to 73i cm⁻¹, VASP's lay within 9 cm⁻¹ of it."}, "notes": ["The values leave out spin–orbit coupling.", "The remaining notes are on the crystal's structure and ground state.", "The gap in r²SCAN is typically 20 to 30% too narrow, by our tests."], "caution": "Some of these results are doubtful; see the notes after them.", "structure": {"cell": {"a": 7.497, "c": 17.744}, "sites": [["La", "9d", 0.5, 0, 0.5], ["Mg", "3a", 0, 0, 0], ["Mg", "3b", 0, 0, 0.5], ["Sb", "9e", 0.5, 0, 0], ["O", "6c", 0, 0, 0.111], ["O", "18h", 0.1327, 0.8673, 0.687], ["O", "18h", 0.1422, 0.8578, 0.4413]], "relaxed_in": "r²SCAN", "starting_structure": "a calculated one from the Open Quantum Materials Database"}, "values": {"conductivity_W_per_m_K": null}, "ground_state": {"method": "r²SCAN", "program": "our DFT code", "energy_above_hull_meV_per_atom": 7, "magnetic_order": "none"}, "notes_on_the_results": {"notes": ["No conductivity was calculated, since the Boltzmann equation needs every phonon to be real.", "There are imaginary modes at 4 of the 4 wavevectors that were calculated. The lowest calculated mode is 148i cm⁻¹ at Γ. It has 79% of its kinetic energy on Mg and 16% on O, and moves the atoms mostly perpendicular to c. Mg moves furthest. So the crystal would distort at 0 K, unless zero-point motion prevents it. Heat can make such a structure stable, which harmonic phonons can't show.", "The remaining notes are on the crystal's structure and ground state.", "The crystal lies 7 meV per atom above another structure of this formula, one from our own calculations in space group Cm."]}, "run_times": {"this_property": ["Our DFT code, r²SCAN single point (22 atoms, 4×4×4 k-mesh): 15 s on 4 vCPUs (AMD EPYC).", "Our DFT code, r²SCAN single point, 70 runs: from 12 s (22 atoms, 4×4×4 k-mesh) to 29 s (44 atoms, 32 k-points) on 16 vCPUs (AMD EPYC), summing to 24 min.", "Our DFT code, r²SCAN DFPT permittivity and Born charges with their ground state (22 atoms, 50 k-points, further k-points of its own for the field's response): 18 s on 16 vCPUs (AMD EPYC).", "phonopy, phonon spectrum and thermal properties from given force constants (22 atoms): 5 s on 4 vCPUs (AMD EPYC).", "phonopy, phonon density of states from given force constants (22 atoms): 3 s on 4 vCPUs (AMD EPYC).", "Together these used 6.4 vCPU-hours."]}}